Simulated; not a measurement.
{"formula": "Ag8SnSe6", "space_group": "Pmn2_1", "property": "each d shell's own U and V, and the gap and moments with them", "method": {"name": "linear response for U and V, starting from the crystal as relaxed in r²SCAN", "program": "dft", "settings": {"element": "Ag"}, "run_in": "PBEsol+U+V", "as_run": ["Linear response in the DFT code, in PBEsol, gives this crystal no U. Ag has a full d shell, with every orbital at least 96% filled, and a full shell barely responds to a shift of its levels, so that a U from it would mean nothing."], "in_general": "U, the repulsion within a d shell, and V, that with the ligands' p shells, come from their occupations' response to shifted levels, self-consistently in PBEsol, on the ground state's structure and magnetic order. A U belongs to its functional and orbitals, here the 2+ ions'. Gaps missed measured ones by 0.7 eV on average. A 3d oxide's valence top can be falsely O p, as in LiCoO₂. The DFT code calculates the states, their responses and each U and V. Our own scripts take means, gaps and orbitals' shares from its outputs, and the middle of any V that it gives only as a range."}, "values": {"mean_U_by_linear_response_in_eV": null, "mean_V_to_the_ligands_by_linear_response_in_eV": null, "band_gap_by_PBEsol+U+V_in_eV": null, "largest_moment_of_an_atom_by_PBEsol+U+V_in_μB": null, "d_share_of_the_valence-band_top_by_PBEsol+U+V_in_%": null}, "structure": {"cell": {"a": 8.057, "b": 7.843, "c": 11.028}, "sites": [["Ag", "2a", 0, 0.1224, 0], ["Ag", "2a", 0, 0.2096, 0.4288], ["Ag", "4b", 0.2181, 0.6663, 0.0978], ["Ag", "4b", 0.212, 0.612, 0.8244], ["Ag", "4b", 0.1921, 0.0338, 0.2226], ["Sn", "2a", 0, 0.7486, 0.475], ["Se", "2a", 0, 0.3128, 0.2031], ["Se", "2a", 0, 0.5007, 0.6225], ["Se", "2a", 0, 0.7915, 0.9561], ["Se", "2a", 0, 1.0051, 0.613], ["Se", "4b", 0.2405, 0.2538, 0.8479]], "relaxed_in": "r²SCAN", "starting_structure": "a measured one from the Crystallography Open Database"}, "notes_on_the_results": {"notes": ["Linear response in the DFT code, in PBEsol, gives this crystal no U. Ag has a full d shell, with every orbital at least 96% filled, and a full shell barely responds to a shift of its levels, so that a U from it would mean nothing."]}, "run_times": {"this_calculation": ["PBEsol+U+V ground state (30 atoms, 4 k-points): 21 s on 60 vCPUs (AMD EPYC)."]}}